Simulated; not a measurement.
{"formula": "YSc2Mg2", "space_group": "Cmcm", "property": "plasma frequency and Fermi velocity", "method": {"name": "r²SCAN", "program": "The DFT code and BoltzTraP2 26.3.1", "known_error": "In our tests on 28 metals, its plasma frequencies missed the measured ones by 13% in the median and were mostly too high, most of all in the magnets Fe and FeSn, at 1.7 and 2.6 times the measured."}, "notes": ["BoltzTraP2 interpolated the bands from 1209 irreducible k-points. The sums over the Fermi surface are at 300 K, without spin–orbit coupling. The plasma frequency is Drude's, unscreened. All electrons are taken to have one mean free path λ, which isn't calculated. Correlations that make electrons heavier are left out.", "These are the figures of the magnetic order that is given, and can change much with that order."], "caution": "The crystal's structure or ground state is in some doubt; see the notes after the results.", "values": {"plasma_frequency_eV": 2.67, "rms_fermi_velocity_1e5_m_per_s": 2.64, "resistivity_times_mean_free_path_1e-16_ohm_m2": 20.1, "lowest_plasma_frequency_eV": 1.64, "highest_plasma_frequency_eV": 3.07, "resistivity_times_mean_free_path_along_best_axis_1e-16_ohm_m2": 15.3, "resistivity_times_mean_free_path_along_worst_axis_1e-16_ohm_m2": 43.3, "spin_polarisation_of_current_percent": 0}, "structure": {"cell": {"a": 3.543, "b": 26.965, "c": 5.315}, "sites": [["Y", "4c", 0, 0.1541, 0.25], ["Sc", "4c", 0, 0.7633, 0.25], ["Sc", "4c", 0, 0.9552, 0.25], ["Mg", "4c", 0, 0.3604, 0.25], ["Mg", "4c", 0, 0.5505, 0.25]], "relaxed_in": "r²SCAN", "starting_structure": "a calculated one from the Alexandria database"}, "ground_state": {"method": "r²SCAN", "program": "dft", "energy_above_hull_meV_per_atom": 34, "magnetic_order": "ferromagnetic", "kind_of_order_is_decided_in_this_method": false}, "notes_on_the_results": {"notes": ["The plasma frequency is 3.07 eV along a, 3.04 along c and 1.64 along b, with a root mean square of 2.67.", "The resistivity times λ is 15.3 × 10⁻¹⁶ Ω m² along c, 16.5 along a and 43.3 along b, with a harmonic mean of 20.1.", "The mean plasma frequency is 1.88 eV for the majority spin and 1.89 eV for the minority spin, which add in squares. In these sums the two spins have 0.45 and 0.53 states per eV and atom, with root-mean-square velocities of 2.75 and 2.55 × 10⁵ m/s. With one relaxation time, the current's spin polarisation is 0%.", "The remaining notes are on the crystal's structure and ground state.", "The magnetic order is undecided, since the lowest states are too close to rank with confidence. DFT often gives a metal weak moments that the real one lacks, so this one's may not be real."]}, "run_times": {"this_property": ["r²SCAN single point with band energies, 8 runs (10 atoms, 450 k-points, spin-polarised): from 37 s (bands at 80 k-points) to 77 s (bands at 605 k-points) on 16 vCPUs (AMD EPYC), summing to 6.7 min.", "BoltzTraP2, band interpolation and Boltzmann transport, 4 runs (10 atoms): from 4 s (17 bands, 80 irreducible k-points) to 12 s (18 bands, 1,209 irreducible k-points) on 4 vCPUs (AMD EPYC), summing to 25 s.", "Together these used 1.8 vCPU-hours."]}}